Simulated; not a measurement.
{"formula": "Ca5Rh2", "space_group": "C2/c", "property": "orbital make-up of the electronic states", "method": {"name": "r²SCAN, with Löwdin's projections of the states", "program": "our DFT code", "known_error": "In our tests on 61 crystals, our DFT code and VASP agreed within 0.05 eV on a centre and 1 point on a share nine times in ten, but another choice of orbitals often changes a share by 10 to 60% of itself, and typically moves a centre by 0.1 eV, or by 0.3 for an early metal's d and 0.7 for a metal's p."}, "notes": ["Our DFT code projects the states on free atoms' orbitals, made orthogonal by Löwdin's method, and our own script averages over energy, so counts and shares are approximate.", "A shell's centre is the mean energy of the middle 80% of its filled states, over all its element's atoms, and its marks are the means around their 10% and 90% points. Its count includes its share of the bonds, so a formally empty shell has one too.", "Energies are from the Fermi level, and states are counted down to −12 eV. A shell may have gaps between its marks, so its centre is a mean and needn't be a level. Weight in a distant band can pull a mark far out, and the centre too.", "Densities of states are of both spins, and are converged to about 5%, except beside narrow peaks and in dips. Those at the Fermi level are averaged over about 0.1 eV, so beside a steep edge they take in its tail.", "The rest of the states lies in shells that aren't named, such as most elements' outer s, or in no orbital, as between the atoms. Most metals' empty p shells aren't projected on, so their neighbours' counts and shares take in part of that weight.", "The empty d shell of Ca is projected on for the shares, and not for the counts.", "The d shell of Ca is wide enough to take in part of the neighbours' states, so its weight at the Fermi level can be too high."], "structure": {"cell": {"a": 16.099, "b": 6.487, "c": 7.585, "beta": 97.4}, "sites": [["Ca", "4e", 0, 0.0732, 0.25], ["Ca", "8f", 0.0892, 0.3898, 0.9163], ["Ca", "8f", 0.216, 0.082, 0.3238], ["Rh", "8f", 0.1112, 0.2127, 0.5835]], "relaxed_in": "r²SCAN", "starting_structure": "a calculated one from the Alexandria database"}, "values": {"filled_shells": {"Rh 4d": {"electrons_per_atom": 9.1, "centre_eV": -1.67, "lower_mark_eV": -2.0, "upper_mark_eV": -1.3}}, "states_at_the_fermi_level_per_eV_per_atom": 0.49, "mean_states_per_eV_per_atom_in_ranges_from_the_fermi_level": {"−1.5 to 0 eV": 0.81, "−0.3 to 0 eV": 0.47, "0 to 0.3 eV": 0.41, "0 to 1.5 eV": 0.68}, "shares_at_the_fermi_level_percent": {"Ca 3d": 50, "Rh 4d": 12, "the rest": 38}, "states_at_the_fermi_level_per_eV_per_atom_of_its_element": {"Ca 3d": 0.34, "Rh 4d": 0.21}}, "ground_state": {"method": "r²SCAN", "program": "our DFT code", "energy_above_hull_meV_per_atom": 0, "magnetic_order": "none"}, "notes_on_the_results": {"notes": ["Within 1.5 eV of the Fermi level the density of states, per eV and atom and averaged over about 0.1 eV, is highest (4.52) at the lower end of that range. Within 1.5 eV of the Fermi level it is lowest (0.22) at −1.15 eV."]}, "run_times": {"this_property": ["Our DFT code, r²SCAN single point with density of states, 2 runs (14 atoms, 180 k-points, 1,089-point k-mesh for the density of states): 77 to 85 s each on 16 vCPUs (AMD EPYC).", "Of these, the runs added for the analysis of the shells (methods run: r²SCAN) used 21 vCPU-minutes.", "Of these, the runs added for the analysis of the Fermi level (methods run: r²SCAN) used 23 vCPU-minutes.", "A calculation may also rest on runs that weren't added for it."]}}